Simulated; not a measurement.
{"material": "amorphous GeO₂", "defect": "B in place of Ge", "method": "These results are calculated by density functional theory, in the hybrid HSE06 unless a key names another functional. The film is modelled by 6 periodic cells, with no surface, which were chosen from 11 for a low energy and a wide gap. First the learned potential PET-MAD-S 1.6 quenched them from the melt at about 60 K/ps, with springs to keep hot anions from pairing. r²SCAN then aged each by keeping whichever of over 100 local disturbances lowered it, and r²SCAN+rVV10 relaxed it to zero stress. Plain r²SCAN then relaxed its atoms once more. Each site is a random Ge atom of a cell. The film only relaxes about the defect, and isn't melted or annealed with it, so an impurity that was there during growth may be bonded otherwise. Our plane-wave PAW DFT code relaxed each charge at fixed volume and spin, first in r²SCAN (500 eV) from distorted starts and from the neighbouring charges' structures, and then in HSE06 (450 eV) from the best of those, at the k-point (¼, ¼, ¼), with Γ too for the band edges. Spin–orbit coupling and zero-point motion are left out. Charged cells have Kumagai and Oba's correction, and vertical levels that of Gake et al., both in our own code, with the film's dielectric constants from perturbation theory in r²SCAN, at Γ in one to three of its cells.", "known_error": "In our tests, mostly on vacancies, H and main-group guests in oxides and nitrides, a site's thermodynamic level in HSE06 moved by 0.05 eV in VASP at the same structures (root mean square), by 0.2 in a cell four times as large, and by 0.2 with 60% more starts, which moved a mean of six sites by 0.1. Most hardly moved, and a few by 1 eV or more. Those starts moved HSE06's vertical levels by 0.4 eV, and formation energies in both HSE06 and r²SCAN by 0.2, apart from two sites in Si₃N₄. Where we compared them, HSE06's gaps of such cells lay from about 1.5 eV under measured ones (SiO₂ and AlN) to about 1 over (Nb₂O₅), so whether a level near an edge is in a real film's gap isn't settled.", "check_against_measurements": "In HSE06, eleven vertical levels in amorphous oxides were 0.9 eV from measured absorption, photoemission and detrapping energies (root mean square), which misses our bar of 0.6, though an absorption also has the attraction that these leave out. The error in a change was 1.2 eV, against 2.1 for predicting none. HSE06's thermodynamic levels in two silicate glasses failed against redox potentials in melts: under 80% of pairs were in order, and changes were worse than predicting none. A melt compensates each charge and these cells don't, and the errors follow the defect's charge, by about 1 eV for each unit.", "definitions": "A level is the Fermi level at which two relaxed charges are equal in energy, whatever barrier lies between them. A vertical level keeps the atoms of its first charge, and has no attraction between electron and hole. Each method's edges are its own highest filled and lowest empty levels of the same cell with nothing added. They can be tail states, and they and the film's own traps can lie on the miscoordinated atoms that a fast quench leaves. U is the level at which a charge gains an electron less that at which it loses one. It is given only at sites where every carrier is on or beside the defect, and the spin on the B changes in both steps with no bond between anions made or broken, so its mean needn't be the difference of the mean levels. A carrier counts as spread if under about half of it lies in a sphere of 15 atoms' volume. So small a cell can't hold a shallow, hydrogen-like state. A state with no unpaired electron is spin-restricted. Each method has its own state of each charge, which is the lowest that it found, except that one with a spread carrier has to be 0.7 eV lower to count, and one with a carrier trapped elsewhere 0.5 eV. Charges that weren't tried can be lower, as the film itself can trap further carriers. A bond is any contact within 0.45 Å of the covalent radii's sum that no third atom bridges at over 80°. Formation energies have the Fermi level at the method's own valence edge, and exchange atoms with α-rhombohedral B and Ge. They leave out what the glass itself gained, where undoing the defect shows a gain. If the B held all the change, its formal valence would be the charge plus 4. An atom's spin or share is that in its Voronoi cell.", "charges_tried": ["0", "−1"], "site": "4 of 6", "place_angstrom": [4.08, 11.91, 5.46], "bonds_of_the_Ge_that_was_there_in_r2scan": "O at 1.72, O at 1.74, O at 1.74, O at 1.75 Å", "the_host_cells_atoms_by_number_of_bonds_in_r2scan": {"Ge": {"4": 35, "5": 1}, "O": {"2": 71, "3": 1}}, "structure_before_relaxing_made_from_the_r2scan_host": {"lattice_angstrom": [[11.869, 0.055, -0.05], [0.055, 12.059, -0.165], [-0.05, -0.165, 12.231]], "positions_angstrom": {"Ge1": [2.55, 2.88, 2.69], "Ge2": [0.16, 8.13, 9.55], "Ge3": [2.22, 9.86, 6.77], "Ge4": [2.23, 8.12, 4.3], "Ge5": [9.19, 2.96, 6.04], "Ge6": [11.21, 7.44, 3.66], "Ge7": [11.16, 3.97, 8.07], "Ge8": [5.9, 1.23, 11.0], "Ge9": [8.82, 8.25, 9.52], "Ge10": [4.68, 5.85, 8.45], "Ge11": [6.89, 10.37, 10.67], "Ge12": [6.5, 4.24, 6.69], "Ge13": [1.86, 4.73, -0.04], "Ge14": [11.54, 9.73, 1.49], "Ge15": [11.7, 7.22, 0.14], "Ge16": [7.9, 3.45, 0.23], "Ge17": [6.11, 8.48, 0.77], "Ge18": [5.13, 2.55, 4.39], "Ge19": [2.1, 11.96, 1.6], "Ge20": [2.7, 9.53, 9.87], "Ge21": [6.92, 7.27, 6.94], "Ge22": [1.34, 5.29, 4.46], "Ge23": [8.05, 2.07, 3.3], "Ge24": [1.48, 6.04, 7.77], "Ge25": [4.33, 10.14, 2.8], "Ge26": [8.66, 8.74, 4.87], "Ge27": [9.0, 0.45, 7.82], "Ge28": [9.6, 11.22, 3.54], "Ge29": [2.97, 0.39, 11.22], "Ge30": [4.07, 6.73, 11.26], "Ge31": [6.05, 11.85, 8.08], "Ge32": [10.84, 10.35, 6.32], "Ge33": [8.56, 6.64, -0.04], "Ge34": [0.94, 2.29, 9.94], "Ge35": [9.85, 2.2, 10.27], "O36": [4.37, 1.22, 11.84], "O37": [3.28, 5.21, 11.53], "O38": [9.49, 7.68, 3.72], "O39": [2.87, 8.48, 5.87], "O40": [5.21, 7.05, 7.27], "O41": [9.08, 0.69, 3.06], "O42": [11.48, 9.03, -0.09], "O43": [8.48, 9.67, 10.5], "O44": [2.34, 1.27, 9.86], "O45": [1.59, 5.37, 6.18], "O46": [4.82, 11.51, 6.96], "O47": [8.25, 10.3, 4.19], "O48": [10.06, 11.11, 7.69], "O49": [2.01, 1.22, 2.9], "O50": [0.86, 10.82, 2.06], "O51": [10.17, 6.46, 0.57], "O52": [7.54, 5.65, 6.63], "O53": [7.71, 5.16, 0.26], "O54": [5.86, 9.32, 11.59], "O55": [7.14, 8.13, 5.43], "O56": [6.97, 11.96, 11.39], "O57": [2.97, 5.57, 8.55], "O58": [11.41, 1.43, 10.43], "O59": [11.81, 8.03, 2.08], "O60": [10.42, 8.44, 8.9], "O61": [5.25, 6.39, 10.01], "O62": [7.65, 2.96, 6.9], "O63": [6.16, 10.44, 9.09], "O64": [4.88, 11.04, 4.17], "O65": [0.99, 5.97, 0.82], "O66": [6.55, 1.58, 4.04], "O67": [5.6, 1.16, 9.27], "O68": [3.53, 10.83, 10.68], "O69": [0.2, 6.82, 10.7], "O70": [10.42, 4.11, 6.49], "O71": [7.63, 2.86, 1.83], "O72": [0.49, 8.37, 4.62], "O73": [2.22, 3.44, 1.09], "O74": [8.57, 6.8, 10.47], "O75": [0.52, 10.03, 7.06], "O76": [4.27, 3.02, 2.95], "O77": [3.05, 8.03, 10.7], "O78": [5.58, 4.02, 5.22], "O79": [4.06, 1.57, 5.38], "O80": [1.22, 7.71, 8.17], "O81": [4.9, 7.24, 0.55], "O82": [5.77, 9.34, 2.24], "O83": [9.91, 8.88, 6.08], "O84": [9.36, 2.65, 11.87], "O85": [0.59, 2.75, 8.27], "O86": [3.69, 11.22, 1.59], "O87": [1.74, 0.5, 0.17], "O88": [1.66, 3.67, 3.96], "O89": [2.48, 11.26, 5.71], "O90": [5.43, 4.32, 8.06], "O91": [10.85, 11.23, 4.78], "O92": [9.81, 1.43, 6.62], "O93": [7.74, 8.15, 8.17], "O94": [8.78, 1.07, 9.45], "O95": [2.99, 9.04, 3.05], "O96": [2.46, 6.46, 3.79], "O97": [8.94, 3.17, 4.34], "O98": [7.73, 7.87, 0.89], "O99": [10.05, 10.32, 2.1], "O100": [0.96, 9.63, 10.01], "O101": [9.92, 3.64, 9.26], "O102": [11.85, 5.51, 8.38], "O103": [7.47, 12.08, 7.09], "O104": [0.98, 3.76, 10.89], "O105": [3.17, 9.77, 8.22], "O106": [11.57, 5.76, 3.92], "O107": [6.6, 2.77, 11.36], "B108": [4.08, 11.91, 5.46]}}, "gap_in_hse06_ev": 5.14, "gap_in_r2scan_ev": 3.87, "levels": [{"charges": "0/−1", "above_valence_edge_in_hse06_ev": 1.87, "below_conduction_edge_in_hse06_ev": 3.27, "above_valence_edge_in_r2scan_ev": 1.11, "notes_on_hse06": ["Here the spin changes on the atoms beside the B, and hardly on the B itself."]}], "vertical_levels": [{"from_charge": "0", "to_charge": "−1", "above_valence_edge_in_hse06_ev": 3.8, "below_conduction_edge_in_hse06_ev": 1.34}, {"from_charge": "−1", "to_charge": "0", "above_valence_edge_in_hse06_ev": 0.61, "below_conduction_edge_in_hse06_ev": 4.52}], "states_in_hse06": [{"charge": "0", "unpaired_electrons": 1, "carriers": "on or beside the defect", "lowest_of_the_charges_tried_at_fermi_levels": "below 1.87 eV", "formation_energy_in_r2scan_ev": 0.34, "bonds_of_the_added_B": "O at 1.40, O at 1.41, O at 1.51, O at 1.52 Å", "atoms_with_most_spin": [{"atom": "O89", "spin": 0.56, "from_the_added_atom_angstrom": 1.5, "bonds": "B at 1.51, Ge at 1.83 Å"}, {"atom": "O64", "spin": 0.44, "from_the_added_atom_angstrom": 1.5, "bonds": "B at 1.52, Ge at 1.77 Å"}], "other_minima": [{"uncorrected_energy_over_this_in_hse06_ev": 0.2, "unpaired_electrons": 1}], "unpaired_electrons_tried_in_either_method": [1], "starts": {"HSE06": 4, "r²SCAN": 9}, "largest_force_ev_per_angstrom": 0.021, "relaxed_positions_of_atoms_that_moved_over_0.15_angstrom": {"Ge3": [2.41, 9.72, 6.72], "Ge12": [6.36, 4.14, 6.68], "Ge18": [5.03, 2.17, 4.43], "Ge25": [4.38, 10.12, 3.03], "Ge32": [11.01, 10.46, 6.25], "O39": [2.9, 8.29, 5.87], "O43": [8.39, 9.62, 10.37], "O46": [4.79, 11.67, 6.85], "O48": [10.3, 11.24, 7.64], "O49": [1.71, 1.24, 2.88], "O50": [1.05, 10.61, 2.05], "O52": [7.29, 5.58, 6.3], "O64": [4.83, 10.65, 4.66], "O66": [6.56, 1.44, 3.99], "O75": [0.76, 10.23, 6.86], "O76": [4.17, 2.77, 3.04], "O78": [5.31, 3.61, 5.4], "O79": [4.06, 0.96, 5.15], "O83": [10.03, 9.01, 6.07], "O86": [3.77, 11.39, 2.01], "O87": [1.85, 0.4, 0.26], "O89": [2.94, 11.01, 5.54], "O91": [10.97, 11.3, 4.7], "O93": [7.82, 7.9, 8.08], "O95": [3.13, 8.91, 3.07], "O97": [8.78, 3.22, 4.37], "O99": [10.15, 10.45, 2.03], "O103": [7.55, 11.89, 7.15], "B108": [4.26, 11.74, 5.56]}}, {"charge": "−1", "unpaired_electrons": 0, "lowest_of_the_charges_tried_at_fermi_levels": "above 1.87 eV", "formation_energy_in_r2scan_ev": 1.45, "correction_included_in_hse06_ev": 0.39, "bonds_of_the_added_B": "O at 1.46, O at 1.47, O at 1.47, O at 1.47 Å", "unpaired_electrons_tried_in_either_method": [0], "starts": {"HSE06": 1, "r²SCAN": 8}, "largest_force_ev_per_angstrom": 0.023, "relaxed_positions_of_atoms_that_moved_over_0.15_angstrom": {"Ge3": [2.46, 10.03, 6.69], "Ge8": [5.93, 1.19, 10.77], "Ge18": [5.09, 2.15, 4.55], "Ge25": [4.36, 10.3, 2.94], "Ge26": [8.76, 8.84, 4.92], "Ge31": [6.01, 11.67, 7.88], "Ge32": [11.02, 10.47, 6.27], "O36": [4.42, 1.22, 11.65], "O42": [11.27, 8.92, -0.15], "O46": [4.94, 11.17, 6.67], "O48": [10.3, 11.27, 7.65], "O49": [1.65, 1.25, 2.85], "O50": [0.93, 10.68, 1.8], "O52": [7.36, 5.61, 6.33], "O56": [6.97, 11.92, 11.21], "O63": [6.1, 10.32, 9.0], "O64": [4.91, 11.17, 4.29], "O65": [0.86, 5.86, 0.85], "O67": [5.6, 1.02, 9.06], "O73": [2.39, 3.53, 1.23], "O75": [0.73, 10.15, 6.91], "O76": [4.18, 2.56, 3.11], "O78": [5.41, 3.73, 5.28], "O79": [4.3, 1.13, 5.67], "O82": [5.75, 9.51, 2.22], "O83": [10.02, 9.03, 6.11], "O86": [3.67, 11.38, 1.73], "O87": [1.81, 0.64, 0.19], "O89": [2.87, 11.31, 5.61], "O91": [10.96, 11.29, 4.7], "O93": [7.83, 7.9, 8.12], "O103": [7.56, 11.87, 7.09], "O104": [1.06, 3.64, 10.97], "O107": [6.65, 2.7, 11.18], "B108": [4.27, 11.73, 5.5]}}]}